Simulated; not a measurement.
{"formula": "Ba3CoO4", "space_group": "C2/c", "property": "phonon spectrum", "method": {"name": "harmonic phonons by finite displacements in r²SCAN+U", "program": "Our DFT code for the forces and phonopy 4.13 for the interpolation, with our own scripts for the force constants and sums", "known_error": "In our tests of r²SCAN, 11 of 136 crystals with a measured structure had an imaginary mode, and in 7 crystals whose lowest mode was at 20i to 73i cm⁻¹, VASP's lay within 9 cm⁻¹ of it."}, "notes": ["The force constants are from frozen waves at 6 distinct wavevectors, on a superlattice that is at least 14 Å across.", "The LO–TO splitting is from Born charges and ε∞ found by perturbation theory in our DFT code with PBEsol+U, on the crystal as relaxed in PBEsol+U, with a U of 3.32 eV on Co, so the longitudinal modes and the highest frequency are less sure than the rest.", "The optical frequencies at Γ are without the shift of the longitudinal modes.", "The zone's boundary is listed only where a wave doubles the cell.", "The dispersion's lines are in the reciprocal axes of the conventional cell, and run from Γ up to the wave that doubles the primitive cell. A point with * is interpolated, which is least sure for the lowest branches, and can make a real mode imaginary. At ζ = 0 the longitudinal modes have their shift for that direction.", "A negative frequency is an imaginary one.", "Wavevectors q are in the reciprocal axes of the conventional cell.", "The remaining notes are on the crystal's structure and ground state.", "In our tests on oxides, the gap in r²SCAN with a U missed measured ones by 0.5 eV on average, and was about as often too wide as too narrow.", "r²SCAN+U can choose the wrong magnetic order, or give one to a crystal that really has none.", "With a U, an order of the d orbitals can distort a crystal far more than it really does."], "caution": "Some of these results are doubtful; see the notes after them.", "values": {"has_imaginary_modes": true, "most_imaginary_frequency_cm-1": -223, "most_imaginary_at": "Γ", "highest_frequency_cm-1": 622, "optical_frequencies_at_gamma_cm-1": [-223, -178, 57, 63, 67, 67, 72, 73, 85, 89, 95, 102, 109, 113, 122, 126, 128, 135, 135, 148, 158, 160, 164, 164, 166, 173, 184, 211, 212, 212, 217, 221, 234, 235, 257, 260, 273, 327, 353, 511, 519, 522, 543, 597, 610], "highest_longitudinal_frequency_at_gamma_cm-1": 618, "frequencies_at_zone_boundary_cm-1": {"q = (1/2, 1/2, 0)": [-198, -179, 48, 52, 57, 58, 68, 71, 80, 81, 83, 86, 99, 102, 106, 108, 110, 114, 126, 127, 140, 142, 152, 152, 152, 158, 166, 179, 189, 193, 198, 206, 210, 212, 239, 239, 268, 281, 289, 304, 337, 341, 515, 518, 553, 554, 605, 616], "q = (1, 0, 1/2)": [-191, -191, 54, 54, 57, 57, 84, 84, 87, 87, 91, 91, 103, 103, 109, 109, 117, 117, 127, 127, 134, 134, 157, 157, 159, 159, 164, 164, 173, 173, 193, 193, 223, 223, 232, 232, 284, 284, 310, 310, 320, 320, 517, 517, 535, 535, 604, 604], "q = (1, 0, 0)": [-187, -161, 57, 57, 64, 68, 75, 79, 86, 86, 90, 90, 94, 95, 105, 114, 115, 118, 128, 133, 135, 139, 144, 147, 153, 161, 171, 174, 181, 184, 198, 203, 208, 218, 237, 237, 253, 270, 308, 330, 334, 354, 519, 521, 524, 542, 606, 616], "q = (1/2, 1/2, 1/2)": [-181, -172, 57, 60, 62, 64, 72, 79, 85, 89, 90, 91, 93, 103, 106, 116, 120, 120, 123, 128, 133, 134, 147, 149, 150, 164, 164, 173, 175, 180, 196, 196, 209, 220, 228, 242, 246, 256, 300, 326, 339, 348, 517, 526, 541, 547, 604, 614], "q = (0, 0, 1/2)": [-164, -164, 50, 50, 56, 56, 68, 68, 78, 78, 85, 85, 100, 100, 106, 106, 113, 113, 123, 123, 138, 138, 150, 150, 158, 158, 169, 169, 190, 190, 202, 202, 230, 230, 240, 240, 277, 277, 295, 295, 349, 349, 514, 514, 548, 548, 616, 616]}, "dispersion_cm-1": {"(ζ, 0, 0)": {"ζ = 0": [-178, -177, 0, 0, 0, 57, 63, 67, 70, 72, 73, 89, 92, 95, 105, 109, 113, 122, 128, 135, 135, 135, 152, 160, 161, 164, 165, 166, 179, 210, 211, 212, 212, 217, 230, 235, 257, 260, 273, 319, 349, 353, 511, 519, 522, 578, 597, 610], "ζ = 1/2*": [-184, -169, 38, 45, 60, 64, 66, 69, 73, 75, 87, 89, 94, 95, 104, 107, 116, 118, 127, 133, 138, 141, 149, 152, 159, 160, 167, 167, 187, 197, 199, 210, 212, 226, 232, 240, 254, 273, 287, 331, 338, 353, 513, 519, 523, 559, 609, 609], "ζ = 1": [-187, -161, 57, 57, 64, 68, 75, 79, 86, 86, 90, 90, 94, 95, 105, 114, 115, 118, 128, 133, 135, 139, 144, 147, 153, 161, 171, 174, 181, 184, 198, 203, 208, 218, 237, 237, 253, 270, 308, 330, 334, 354, 519, 521, 524, 542, 606, 616]}, "(0, ζ, 0)": {"ζ = 0": [-223, -178, 0, 0, 0, 57, 63, 67, 68, 72, 73, 85, 89, 95, 102, 109, 114, 122, 126, 130, 135, 140, 148, 158, 160, 164, 166, 173, 183, 183, 211, 212, 217, 221, 234, 235, 256, 257, 273, 321, 327, 364, 511, 519, 543, 568, 597, 618], "ζ = 1/2*": [-206, -175, 39, 56, 60, 66, 69, 71, 77, 79, 84, 87, 90, 92, 107, 108, 117, 122, 125, 131, 143, 145, 151, 152, 154, 157, 164, 177, 180, 193, 198, 200, 213, 215, 234, 245, 246, 277, 292, 322, 322, 345, 517, 519, 546, 557, 603, 618], "ζ = 1": [-187, -161, 57, 57, 64, 68, 75, 79, 86, 86, 90, 90, 94, 95, 105, 114, 115, 118, 128, 133, 135, 139, 144, 147, 153, 161, 171, 174, 181, 184, 198, 203, 208, 218, 237, 237, 253, 270, 308, 330, 334, 354, 519, 521, 524, 542, 606, 616]}, "(0, 0, ζ)": {"ζ = 0": [-178, -155, 0, 0, 0, 57, 63, 67, 67, 72, 73, 88, 89, 95, 104, 109, 113, 122, 128, 135, 135, 143, 149, 160, 161, 164, 165, 166, 183, 205, 211, 212, 212, 217, 232, 235, 257, 260, 273, 313, 351, 353, 511, 519, 522, 595, 597, 610], "ζ = 1/4*": [-176, -156, 28, 31, 59, 61, 64, 67, 73, 74, 77, 84, 90, 94, 107, 108, 113, 119, 120, 129, 144, 148, 151, 151, 155, 162, 166, 166, 186, 201, 203, 210, 214, 225, 237, 249, 262, 270, 275, 309, 350, 351, 511, 517, 530, 572, 612, 613], "ζ = 1/2": [-164, -164, 50, 50, 56, 56, 68, 68, 78, 78, 85, 85, 100, 100, 106, 106, 113, 113, 123, 123, 138, 138, 150, 150, 158, 158, 169, 169, 190, 190, 202, 202, 230, 230, 240, 240, 277, 277, 295, 295, 349, 349, 514, 514, 548, 548, 616, 616]}}, "density_of_states": {"bin_width_cm-1": 40, "percent_of_modes": [1, 14, 17, 17, 11, 9, 6, 3, 5, 0, 0, 0, 3, 5, 1, 4], "percent_imaginary": 4.2}, "mean_frequency_cm-1": null, "zero_point_energy_meV_per_atom": null, "vibrational_entropy_J_per_K_mol_atoms": null, "isochoric_heat_capacity_J_per_K_mol_atoms": null}, "structure": {"cell": {"a": 11.942, "b": 7.858, "c": 7.214, "beta": 118.21}, "sites": [["Ba", "4e", 0, 0.6681, 0.25], ["Ba", "8f", 0.2055, 0.0378, 0.6635], ["Co", "4e", 0, 0.2578, 0.25], ["O", "4c", 0.25, 0.25, 0], ["O", "4e", 0, 0.0153, 0.25], ["O", "8f", 0.1181, 0.3615, 0.4889]], "relaxed_in": "r²SCAN+U (U = 2.3 eV on Co)", "starting_structure": "a guess, made by putting other elements into another crystal's structure, and relaxing or resizing it with learned potentials"}, "ground_state": {"method": "r²SCAN+U", "program": "our DFT code", "energy_above_hull_meV_per_atom": 17, "magnetic_order": "ferromagnetic", "kind_of_order_is_decided_in_this_method": false}, "notes_on_the_results": {"notes": ["There are imaginary modes at 6 of the 6 wavevectors that were calculated. The lowest calculated mode is 223i cm⁻¹ at Γ. It has 67% of its kinetic energy on O and 30% on Co. O moves furthest. So the crystal would distort at 0 K, unless zero-point motion prevents it. Heat can make such a structure stable, which harmonic phonons can't show.", "The sums over the modes don't count as values, since they need every mode to be real. With every imaginary mode, which is 4.2% of all, taken as a real one of the same size, the sums over the zone give a mean frequency of 209 cm⁻¹, a zero-point energy of 38.9 meV per atom, and at 298 K an entropy of 31.9 and a heat capacity of 22.3 J/(K·mol of atoms). The lowest gap in the spectrum runs from 364 to 511 cm⁻¹.", "The forces are those of its calculated ferromagnetic order at 0 K.", "Its d or f orbitals are ordered, and how its modes split depends on which of their states the search found.", "The remaining notes are on the crystal's structure and ground state.", "The crystal's relaxation began in space group R-3c with 16 atoms in the primitive cell, and didn't keep that symmetry.", "The magnetic order is undecided, since the lowest states are too close to rank with confidence.", "The gap depends on the order: in r²SCAN+U and on the same k-points, another state, with opposed spins and no net moment, has a gap that is 0.09 eV wider."]}, "run_times": {"this_property": ["Our DFT code, r²SCAN+U single point, 122 runs (spin-polarised): from 16 s (16 atoms, 4×4×4 k-mesh) to 2.5 min (32 atoms, 32 k-points) on 16 vCPUs, summing to 2.6 h.", "Our DFT code, PBEsol+U single point, 4 runs (16 atoms, spin-polarised): from 10 s (24 k-points, light settings) to 17 s (36 k-points) on 4 vCPUs (AMD EPYC), summing to 53 s.", "Our DFT code, PBEsol+U search for the lowest filling of the orbitals, 2 runs (16 atoms, 2×2×2 k-mesh, spin-polarised, light settings): 7 to 27 s each on 4 vCPUs (AMD EPYC).", "Our DFT code, PBEsol+U relaxation, 2 runs (16 atoms, spin-polarised): 18 s (144 k-points, 2 steps) and 21 s (36 k-points, 10 steps) on 16 vCPUs (AMD EPYC).", "Our DFT code, PBEsol+U single point with band energies, 3 runs (16 atoms, 144 k-points, spin-polarised): from 18 s (bands at 36 k-points) to 23 s (bands at 93 k-points) on 16 vCPUs (AMD EPYC), summing to 61 s.", "Our DFT code, PBEsol+U DFPT permittivity and Born charges with their ground state (16 atoms, 48 k-points, 96-point k-mesh for the field's response in a reduced basis, spin-polarised): 4.0 min on 16 vCPUs (AMD EPYC).", "phonopy, phonon spectrum and thermal properties from given force constants (16 atoms): 12 s on 4 vCPUs (Intel Xeon).", "phonopy, phonon density of states from given force constants (16 atoms): 4 s on 4 vCPUs (Intel Xeon).", "phonopy, phonon dispersion from given force constants (16 atoms): 2 s on 4 vCPUs (Intel Xeon).", "Together these used 43 vCPU-hours."]}}